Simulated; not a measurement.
{"series": "Loss of CH2tBu from M(CH2tBu)Cl3 as a radical, in the gas", "what_changes": "the central atom, M", "about": "These values are gathered from the members' own records, and the series may have further members that aren't given here. A pair of members is compared in the methods that have both. The methods disagree on it if two put it in opposite orders, each by more than any stated margin, and it's otherwise too close to tell if one is within that margin. Signs are counted likewise. A percentage is null where the mean size is within the margin. Agreement between methods doesn't show that they're right.", "quantities": [{"quantity": "the reaction's enthalpy at 298 K, in kJ/mol", "methods_and_checks": [{"for": ["Ti(CH2tBu)Cl3", "Zr(CH2tBu)Cl3", "Hf(CH2tBu)Cl3"], "about": "Single points, in Gaussian bases, on PBE0-D3(BJ) structures, with shared vibrational and spin–orbit terms. CCSD(T) is in a triple-zeta basis, with MP2's correction to quadruple zeta. A member may never have been made. The check that follows covers only the members that are marked as within it. On 30 measured transition metals' bond enthalpies (nearly all to F, Cl or methyl, and none of them to Zr or Hf), ωB97M-V is off by a mean of 18 kJ/mol (4.8%), and passes the marks that were set beforehand."}, {"for": ["Si(CH2tBu)Cl3", "Ge(CH2tBu)Cl3", "Sn(CH2tBu)Cl3"], "about": "Single points, in Gaussian bases, on PBE0-D3(BJ) structures, with shared vibrational and spin–orbit terms. CCSD(T) is in a triple-zeta basis, with MP2's correction to quadruple zeta. A member may never have been made. The check that follows covers only the members that are marked as within it. On 36 measured main-group bond enthalpies (nearly all to H, halogens or alkyls, and none of them to Ga or In), ωB97M-V is off by a mean of 10 kJ/mol (3.1%), and passes the marks that were set beforehand."}], "members": [{"member": "Ti(CH2tBu)Cl3", "note": "It's within the check. ωB97M-V's reaction energy is 27 kJ/mol below CCSD(T)'s 232 (both electronic), so the main value is unsure.", "ωB97M-V": 197.0, "PBE0-D3(BJ)": 201.9, "r²SCAN-D4": 213.8, "ωB97M(2)": 217.5, "CCSD(T)": 223.6}, {"member": "Zr(CH2tBu)Cl3", "ωB97M-V": 281.6, "PBE0-D3(BJ)": 275.7, "r²SCAN-D4": 264.8, "ωB97M(2)": 283.5, "CCSD(T)": 284.1}, {"member": "Hf(CH2tBu)Cl3", "ωB97M-V": 312.5, "PBE0-D3(BJ)": 301.7, "r²SCAN-D4": 289.3, "ωB97M(2)": 316.1, "CCSD(T)": 310.3}, {"member": "Si(CH2tBu)Cl3", "note": "It's within the check.", "ωB97M-V": 384.9, "PBE0-D3(BJ)": 361.1, "r²SCAN-D4": 340.8, "ωB97M(2)": 385.8, "CCSD(T)": 378.3}, {"member": "Ge(CH2tBu)Cl3", "note": "It's within the check.", "ωB97M-V": 319.7, "PBE0-D3(BJ)": 308.2, "r²SCAN-D4": 288.2, "ωB97M(2)": 331.3, "CCSD(T)": 330.7}, {"member": "Sn(CH2tBu)Cl3", "note": "It's within the check.", "ωB97M-V": 283.1, "PBE0-D3(BJ)": 270.0, "r²SCAN-D4": 250.3, "ωB97M(2)": 291.3, "CCSD(T)": 289.1}], "agreement": {"margin": 4.0, "all methods": {"on_each_member's_sign": {"agree": 6, "disagree": 0}, "on_each_pair's_order": {"agree": 13, "disagree": 1, "too_close_to_tell": 1}}, "PBE0-D3(BJ) against ωB97M-V": {"on_each_member's_sign": {"agree": 6, "disagree": 0}, "on_each_pair's_order": {"agree": 14, "disagree": 0, "too_close_to_tell": 1}, "mean_difference": -10.0, "mean_absolute_difference_as_percent_of_the_mean_size": 3.9, "mean_absolute_difference_in_changes_between_members_as_percent_of_their_mean_size": 15.3}, "r²SCAN-D4 against ωB97M-V": {"on_each_member's_sign": {"agree": 6, "disagree": 0}, "on_each_pair's_order": {"agree": 13, "disagree": 0, "too_close_to_tell": 2}, "mean_difference": -21.9, "mean_absolute_difference_as_percent_of_the_mean_size": 9.3, "mean_absolute_difference_in_changes_between_members_as_percent_of_their_mean_size": 33.3}, "ωB97M(2) against ωB97M-V": {"on_each_member's_sign": {"agree": 6, "disagree": 0}, "on_each_pair's_order": {"agree": 14, "disagree": 0, "too_close_to_tell": 1}, "mean_difference": 7.78, "mean_absolute_difference_as_percent_of_the_mean_size": 2.6, "mean_absolute_difference_in_changes_between_members_as_percent_of_their_mean_size": 12.2}, "CCSD(T) against ωB97M-V": {"on_each_member's_sign": {"agree": 6, "disagree": 0}, "on_each_pair's_order": {"agree": 14, "disagree": 0, "too_close_to_tell": 1}, "mean_difference": 6.22, "mean_absolute_difference_as_percent_of_the_mean_size": 3.1, "mean_absolute_difference_in_changes_between_members_as_percent_of_their_mean_size": 19.3}}}, {"quantity": "the length of the bond that breaks, in Å", "methods_and_checks": ["Relaxed in PBE0-D3(BJ), in the DFT code. On 33 measured gas-phase bond lengths, PBE0-D3(BJ) is off by a mean of 0.009 Å (0.5%), and passes the marks that were set beforehand."], "members": [{"member": "Ti(CH2tBu)Cl3", "PBE0-D3(BJ)": 2.022}, {"member": "Zr(CH2tBu)Cl3", "PBE0-D3(BJ)": 2.176}, {"member": "Hf(CH2tBu)Cl3", "PBE0-D3(BJ)": 2.167}, {"member": "Si(CH2tBu)Cl3", "PBE0-D3(BJ)": 1.855}, {"member": "Ge(CH2tBu)Cl3", "PBE0-D3(BJ)": 1.939}, {"member": "Sn(CH2tBu)Cl3", "PBE0-D3(BJ)": 2.138}]}]}